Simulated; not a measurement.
{"formula": "GaCrTaO6", "space_group": "P4_2nm", "property": "effective masses", "method": {"name": "r²SCAN+U without spin–orbit coupling or phonons, as the bare bands' conductivity masses, averaged over each edge's carriers at 300 K", "program": "The DFT code and BoltzTraP2 26.3.1"}, "notes": ["A carrier's mass is the harmonic mean over directions.", "The distance to the next band is the least at one k-point, among the states within 0.1 eV of the edge.", "A density-of-states mass is that of one band with both spins which would hold as many carriers.", "The moments are held in their order, which a real crystal may have lost at 300 K. Another order, even of nearly the same energy, can halve or double a heavy mass.", "These masses can depend strongly on the U, and with the same U two codes differed by a quarter in one of our tests. Real carriers in such a crystal may hop as small polarons, which are left out.", "The remaining notes are on the crystal's structure and ground state.", "r²SCAN+U can choose the wrong magnetic order, or give one to a crystal that really has none."], "caution": "Some of these results are doubtful; see the notes after them.", "values": {"electron_mass_mₑ": 6.5, "electron_masses_by_direction_mₑ": {"in the ab plane": 6.4, "along c": 6.7}, "electron_density_of_states_mass_mₑ": 4.8, "effective_density_of_conduction_states_at_300_K_per_cm3": 2.7e+20, "conduction_bottom_at": "Γ", "distance_to_the_next_conduction_band_of_its_spin_eV": 0.0, "distance_to_the_conduction_bottom_of_the_other_spin_eV": 1.76, "hole_mass_mₑ": 2.6, "hole_masses_by_direction_mₑ": {"in the ab plane": 2.2, "along c": 4.1}, "hole_density_of_states_mass_mₑ": 2.2, "effective_density_of_valence_states_at_300_K_per_cm3": 8.1e+19, "valence_top_at": "Z", "distance_to_the_next_valence_band_of_its_spin_eV": 0.0, "distance_to_the_valence_top_of_the_other_spin_eV": 0.25}, "structure": {"cell": {"a": 4.56, "c": 8.979}, "sites": [["Ga", "2a", 0, 0, 0], ["Cr", "2a", 0, 0, 0.3315], ["Ta", "2a", 0, 0, 0.6624], ["O", "4c", 0.1937, 0.1937, 0.1705], ["O", "4c", 0.1968, 0.1968, 0.4971], ["O", "4c", 0.2061, 0.2061, 0.8316]], "relaxed_in": "r²SCAN+U (U = 1 eV on Cr)", "starting_structure": "a calculated one from the Alexandria database"}, "ground_state": {"method": "r²SCAN+U", "program": "dft", "energy_above_hull_meV_per_atom": 58, "magnetic_order": "ferromagnetic", "kind_of_order_is_decided_in_this_method": false}, "notes_on_the_results": {"notes": ["Two bands of one spin meet at the valence top, to within 5 meV.", "HSE06 puts the valence top at Γ, so the holes' masses may differ from these.", "The gap of these bands, 0.46 eV, is well under HSE06's, 1.82, but HSE06 can overstate the gaps of such compounds, so either may be the nearer.", "The real crystal may be a metal, without these band edges.", "The remaining notes are on the crystal's structure and ground state.", "The magnetic order is undecided, since the lowest states are too close to rank with confidence.", "The gap depends on the order: in r²SCAN+U and on the same k-points, another state, with opposed spins and no net moment, has a gap that is 0.32 eV wider.", "In our tests on oxides of tetravalent or pentavalent Cr, so narrow a gap in r²SCAN with a U was typically a quarter of HSE06's. So it may be several times too narrow, though the only one that we could set against measurement was too wide."], "on_the_method": {"known_error": "We have no test on magnets or on bands as narrow as its electrons', whose masses depend strongly on the functional and the U, and whose real carriers often hop as small polarons."}}, "run_times": {"this_property": ["r²SCAN+U single point with band energies, 6 runs (18 atoms, 256 k-points, spin-polarised): from 16 s (bands at 1 k-point) to 73 s (bands at 320 k-points) on 16 vCPUs (AMD EPYC), summing to 4.2 min.", "BoltzTraP2, band interpolation and Boltzmann transport (18 atoms, 7 bands, 251 irreducible k-points): 7 s on 4 vCPUs (AMD EPYC).", "Together these used 68 vCPU-minutes."]}}